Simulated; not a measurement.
{"material": "Ag(111) on PdSi(011) (MnP structure)", "family": "metal films on silicides and a germanide", "design": {"metal": "Ag(111)", "substrate": "PdSi(011)"}, "interface": "Ag(111) on PdSi(011) (MnP structure)", "metal_structure": "fcc", "model": "A clean film on a clean face, at 0 K. It is strained to a common cell with at least six of its atoms to a layer, and never to a smaller one or a multiple of that, even where the two lattices match, so it usually meets the face at many different sites. The work of adhesion is the work to part them, or twice the metal's surface energy if that is less. The contact angle follows from it by the Young–Dupré equation.", "method": "r²SCAN+rVV10 with PAW at 450 eV, in the DFT code. The learned potential PET-MAD searched for the face's reconstruction and the film's placing, and DFT relaxed the lowest that it found, with the ceramic's lower half held and the film's outer layers rigid. There is no dipole correction. Each material's crystal and surface energy, and an insulator's band edges, were calculated once beforehand, and aren't among this design's timed runs.", "check_against_measurements": {"summary": "No measurement of wetting was found for these crystals, so the values are unchecked. On insulating oxides and halides, the same method's changes were 0.73 J/m² off, against 0.84 for predicting none.", "properties": {}}, "work_of_adhesion_J_per_m2": 2.19, "work_to_part_J_per_m2": 2.19, "work_to_part_before_sides_relax_J_per_m2": 2.31, "work_to_part_by_PET_MAD_J_per_m2": 1.61, "given_back_as_sides_relax_J_per_m2": {"film": 0.08, "ceramic": 0.04}, "contact_angle_degrees": 40, "metal_surface_energy_J_per_m2": 1.24, "ceramic_surface_energy_mean_of_both_faces_J_per_m2": 1.44, "first_layer_above_highest_ceramic_atom_angstrom": 1.89, "first_layer_to_nearest_ceramic_atom": {"Ag–Si": {"least_angstrom": 2.4, "mean_angstrom": 2.67, "film_atoms": 16, "film_atoms_near_the_least": 14, "near_means_within_angstrom": 0.35}, "Ag–Pd": {"least_angstrom": 2.85, "mean_angstrom": 3.06, "film_atoms": 16, "film_atoms_near_the_least": 13, "near_means_within_angstrom": 0.35}}, "in_the_top_angstrom_of_a_cell_of_the_bare_face": "2 Si and 2 Pd", "area_angstrom2": 117.5, "film_principal_strains": [0.0552, -0.0324], "angle_as_laid_between_film_shortest_in_plane_bond_and_face_shortest_repeat_degrees": 0.0, "k_mesh": [5, 1, 1], "crystals": ["PdSi is indexed in Pnma, with a = 5.577 Å, b = 3.423 Å, c = 6.132 Å, as DFT relaxed it. It started from the Crystallography Open Database's entry 1527349, which PET-MAD relaxed first."], "structure_relaxed_by_PET_MAD": {"cell_angstrom": [[5.577, 0.0, 0.0], [0.0, 21.068, 0.0], [0.0, 0.0, 27.649]], "elements": ["Si", "Si", "Si", "Si", "Si", "Si", "Pd", "Pd", "Pd", "Pd", "Pd", "Pd", "Pd", "Pd", "Pd", "Pd", "Pd", "Pd", "Si", "Si", "Si", "Si", "Si", "Si", "Si", "Si", "Si", "Si", "Si", "Si", "Pd", "Pd", "Pd", "Pd", "Pd", "Pd", "Pd", "Pd", "Pd", "Pd", "Pd", "Pd", "Si", "Si", "Si", "Si", "Si", "Si", "Si", "Si", "Si", "Si", "Si", "Si", "Pd", "Pd", "Pd", "Pd", "Pd", "Pd", "Pd", "Pd", "Pd", "Pd", "Pd", "Pd", "Si", "Si", "Si", "Si", "Si", "Si", "Ag", "Ag", "Ag", "Ag", "Ag", "Ag", "Ag", "Ag", "Ag", "Ag", "Ag", "Ag", "Ag", "Ag", "Ag", "Ag", "Ag", "Ag", "Ag", "Ag", "Ag", "Ag", "Ag", "Ag", "Ag", "Ag", "Ag", "Ag", "Ag", "Ag", "Ag", "Ag", "Ag", "Ag", "Ag", "Ag", "Ag", "Ag", "Ag", "Ag", "Ag", "Ag", "Ag", "Ag", "Ag", "Ag", "Ag", "Ag", "Ag", "Ag", "Ag", "Ag", "Ag", "Ag", "Ag", "Ag", "Ag", "Ag", "Ag", "Ag", "Ag", "Ag", "Ag", "Ag"], "positions_angstrom": [[4.635, 6.199, 5.5], [4.635, 13.222, 5.5], [4.635, 20.245, 5.5], [3.731, 2.688, 5.5], [3.731, 9.711, 5.5], [3.731, 16.734, 5.5], [5.573, 1.294, 6.296], [5.573, 8.316, 6.296], [5.573, 15.339, 6.296], [2.793, 4.805, 6.297], [2.793, 11.828, 6.297], [2.793, 18.851, 6.297], [5.515, 4.104, 6.508], [5.515, 11.127, 6.508], [5.515, 18.15, 6.508], [2.851, 0.593, 6.507], [2.851, 7.616, 6.507], [2.851, 14.638, 6.507], [0.992, 6.2, 7.184], [0.992, 13.223, 7.184], [0.992, 20.246, 7.184], [1.798, 2.689, 7.184], [1.798, 9.712, 7.184], [1.798, 16.735, 7.184], [4.572, 0.63, 8.362], [4.572, 7.652, 8.362], [4.572, 14.675, 8.362], [3.793, 4.141, 8.362], [3.793, 11.164, 8.362], [3.793, 18.186, 8.362], [0.02, 2.733, 9.105], [0.02, 9.756, 9.105], [0.02, 16.779, 9.105], [2.768, 6.244, 9.105], [2.768, 13.267, 9.105], [2.768, 20.29, 9.105], [5.56, 5.624, 9.45], [5.568, 12.648, 9.437], [5.564, 19.666, 9.434], [2.798, 2.11, 9.419], [2.805, 9.134, 9.436], [2.812, 16.156, 9.452], [0.987, 0.694, 10.248], [1.008, 7.718, 10.194], [1.014, 14.738, 10.217], [1.788, 4.2, 10.219], [1.804, 11.228, 10.256], [1.783, 18.251, 10.193], [4.625, 2.229, 11.364], [4.549, 9.264, 11.335], [4.663, 16.275, 11.367], [3.727, 5.74, 11.362], [3.762, 12.764, 11.365], [3.844, 19.805, 11.333], [0.038, 4.339, 12.085], [0.047, 11.364, 12.041], [0.098, 18.394, 12.144], [2.761, 0.835, 12.018], [2.713, 7.853, 12.127], [2.783, 14.879, 12.113], [0.017, 0.141, 12.442], [-0.042, 7.136, 12.262], [0.017, 14.17, 12.344], [2.806, 3.64, 12.349], [2.796, 10.662, 12.437], [2.854, 17.675, 12.247], [0.952, 2.297, 13.12], [0.854, 9.272, 13.011], [1.013, 16.311, 13.117], [1.811, 5.777, 13.124], [1.873, 12.818, 13.113], [1.964, 19.816, 13.002], [5.518, 1.405, 15.199], [3.98, 19.899, 14.752], [5.872, 6.755, 15.092], [4.372, 4.106, 14.834], [8.356, 1.485, 14.914], [6.744, 19.89, 15.284], [5.736, 12.021, 14.955], [4.519, 9.388, 14.816], [8.693, 6.77, 15.057], [7.154, 4.085, 15.09], [5.387, 17.298, 15.082], [4.15, 14.65, 14.859], [8.574, 11.963, 15.171], [7.345, 9.372, 15.257], [8.207, 17.286, 15.083], [6.95, 14.622, 15.073], [6.998, 2.475, 17.44], [5.56, 20.922, 17.528], [7.145, 7.721, 17.502], [5.669, 5.097, 17.401], [4.186, 2.528, 17.393], [8.387, 20.955, 17.37], [7.129, 13.017, 17.441], [5.757, 10.415, 17.397], [4.36, 7.799, 17.38], [8.48, 5.125, 17.413], [6.999, 18.249, 17.513], [5.661, 15.656, 17.419], [4.358, 13.055, 17.397], [8.58, 10.386, 17.504], [4.199, 18.342, 17.381], [8.471, 15.634, 17.397], [8.473, 3.47, 19.796], [7.078, 0.836, 19.796], [8.473, 8.737, 19.796], [7.078, 6.103, 19.796], [5.684, 3.47, 19.796], [4.29, 0.836, 19.796], [8.473, 14.004, 19.796], [7.078, 11.37, 19.796], [5.684, 8.737, 19.796], [4.29, 6.103, 19.796], [8.473, 19.271, 19.796], [7.078, 16.638, 19.796], [5.684, 14.004, 19.796], [4.29, 11.37, 19.796], [5.684, 19.271, 19.796], [4.29, 16.638, 19.796], [5.684, 1.714, 22.149], [4.29, 20.149, 22.149], [5.684, 6.981, 22.149], [4.29, 4.348, 22.149], [8.473, 1.714, 22.149], [7.078, 20.149, 22.149], [5.684, 12.248, 22.149], [4.29, 9.615, 22.149], [8.473, 6.981, 22.149], [7.078, 4.348, 22.149], [5.684, 17.515, 22.149], [4.29, 14.882, 22.149], [8.473, 12.248, 22.149], [7.078, 9.615, 22.149], [8.473, 17.515, 22.149], [7.078, 14.882, 22.149]]}, "structure_relaxed_by_DFT": {"cell_angstrom": [[5.577, 0.0, 0.0], [0.0, 21.068, 0.0], [0.0, 0.0, 27.649]], "elements": ["Si", "Si", "Si", "Si", "Si", "Si", "Pd", "Pd", "Pd", "Pd", "Pd", "Pd", "Pd", "Pd", "Pd", "Pd", "Pd", "Pd", "Si", "Si", "Si", "Si", "Si", "Si", "Si", "Si", "Si", "Si", "Si", "Si", "Pd", "Pd", "Pd", "Pd", "Pd", "Pd", "Pd", "Pd", "Pd", "Pd", "Pd", "Pd", "Si", "Si", "Si", "Si", "Si", "Si", "Si", "Si", "Si", "Si", "Si", "Si", "Pd", "Pd", "Pd", "Pd", "Pd", "Pd", "Pd", "Pd", "Pd", "Pd", "Pd", "Pd", "Si", "Si", "Si", "Si", "Si", "Si", "Ag", "Ag", "Ag", "Ag", "Ag", "Ag", "Ag", "Ag", "Ag", "Ag", "Ag", "Ag", "Ag", "Ag", "Ag", "Ag", "Ag", "Ag", "Ag", "Ag", "Ag", "Ag", "Ag", "Ag", "Ag", "Ag", "Ag", "Ag", "Ag", "Ag", "Ag", "Ag", "Ag", "Ag", "Ag", "Ag", "Ag", "Ag", "Ag", "Ag", "Ag", "Ag", "Ag", "Ag", "Ag", "Ag", "Ag", "Ag", "Ag", "Ag", "Ag", "Ag", "Ag", "Ag", "Ag", "Ag", "Ag", "Ag", "Ag", "Ag", "Ag", "Ag", "Ag", "Ag"], "positions_angstrom": [[4.635, 6.199, 5.5], [4.635, 13.222, 5.5], [4.635, 20.245, 5.5], [3.731, 2.688, 5.5], [3.731, 9.711, 5.5], [3.731, 16.734, 5.5], [5.573, 1.294, 6.296], [5.573, 8.316, 6.296], [5.573, 15.339, 6.296], [2.793, 4.805, 6.297], [2.793, 11.828, 6.297], [2.793, 18.851, 6.297], [5.515, 4.104, 6.508], [5.515, 11.127, 6.508], [5.515, 18.15, 6.508], [2.851, 0.593, 6.507], [2.851, 7.616, 6.507], [2.851, 14.638, 6.507], [0.992, 6.2, 7.184], [0.992, 13.223, 7.184], [0.992, 20.246, 7.184], [1.798, 2.689, 7.184], [1.798, 9.712, 7.184], [1.798, 16.735, 7.184], [4.572, 0.63, 8.362], [4.572, 7.652, 8.362], [4.572, 14.675, 8.362], [3.793, 4.141, 8.362], [3.793, 11.164, 8.362], [3.793, 18.186, 8.362], [0.02, 2.733, 9.105], [0.02, 9.756, 9.105], [0.02, 16.779, 9.105], [2.768, 6.244, 9.105], [2.768, 13.267, 9.105], [2.768, 20.29, 9.105], [5.552, 5.63, 9.436], [5.56, 12.657, 9.416], [5.556, 19.673, 9.423], [2.807, 2.124, 9.414], [2.811, 9.14, 9.425], [2.817, 16.163, 9.436], [1.004, 0.696, 10.241], [1.02, 7.717, 10.205], [1.029, 14.737, 10.227], [1.767, 4.203, 10.23], [1.787, 11.229, 10.243], [1.769, 18.25, 10.201], [4.608, 2.257, 11.381], [4.539, 9.286, 11.343], [4.64, 16.288, 11.377], [3.742, 5.754, 11.374], [3.775, 12.789, 11.379], [3.842, 19.824, 11.339], [0.039, 4.359, 12.132], [0.047, 11.386, 12.057], [0.086, 18.405, 12.142], [2.755, 0.855, 12.047], [2.714, 7.868, 12.135], [2.774, 14.892, 12.137], [-0.006, 0.159, 12.397], [-0.062, 7.17, 12.267], [0.002, 14.197, 12.343], [2.81, 3.666, 12.346], [2.809, 10.687, 12.394], [2.863, 17.705, 12.252], [0.962, 2.298, 13.116], [0.864, 9.303, 13.004], [1.011, 16.336, 13.101], [1.802, 5.805, 13.104], [1.851, 12.826, 13.106], [1.942, 19.84, 12.992], [5.468, 1.393, 15.159], [3.94, 19.919, 14.741], [5.874, 6.761, 15.079], [4.327, 4.103, 14.853], [8.316, 1.512, 14.933], [6.686, 19.879, 15.244], [5.742, 12.047, 14.962], [4.542, 9.401, 14.802], [8.717, 6.786, 15.007], [7.108, 4.106, 15.042], [5.352, 17.312, 15.045], [4.166, 14.651, 14.861], [8.589, 11.959, 15.134], [7.384, 9.362, 15.223], [8.192, 17.291, 15.064], [6.968, 14.641, 15.031], [7.0, 2.478, 17.365], [5.544, 20.916, 17.469], [7.152, 7.719, 17.44], [5.656, 5.103, 17.354], [4.191, 2.528, 17.357], [8.375, 20.954, 17.306], [7.121, 13.021, 17.372], [5.756, 10.414, 17.332], [4.363, 7.787, 17.331], [8.47, 5.121, 17.34], [6.97, 18.246, 17.448], [5.649, 15.65, 17.353], [4.348, 13.055, 17.351], [8.586, 10.383, 17.446], [4.173, 18.338, 17.332], [8.462, 15.642, 17.346], [8.464, 3.462, 19.701], [7.07, 0.828, 19.701], [8.464, 8.729, 19.701], [7.07, 6.096, 19.701], [5.676, 3.462, 19.701], [4.282, 0.828, 19.701], [8.464, 13.996, 19.701], [7.07, 11.362, 19.701], [5.676, 8.729, 19.701], [4.282, 6.096, 19.701], [8.464, 19.263, 19.701], [7.07, 16.63, 19.701], [5.676, 13.996, 19.701], [4.282, 11.362, 19.701], [5.676, 19.263, 19.701], [4.282, 16.63, 19.701], [5.676, 1.706, 22.054], [4.282, 20.141, 22.054], [5.676, 6.973, 22.054], [4.282, 4.34, 22.054], [8.464, 1.706, 22.054], [7.07, 20.141, 22.054], [5.676, 12.24, 22.054], [4.282, 9.607, 22.054], [8.464, 6.973, 22.054], [7.07, 4.34, 22.054], [5.676, 17.507, 22.054], [4.282, 14.874, 22.054], [8.464, 12.24, 22.054], [7.07, 9.607, 22.054], [8.464, 17.507, 22.054], [7.07, 14.874, 22.054]]}, "run_times": ["search of a film's placings with PET-MAD (136 atoms): 81 s on 16 vCPUs (AMD EPYC).", "r²SCAN+rVV10 relaxation of a slab, 5 runs (64 to 136 atoms): 68 to 323 s each on 16 vCPUs (AMD EPYC, Intel Xeon)."]}